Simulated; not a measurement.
{"formula": "Rb2BaSn2Te4", "space_group": "C2/m", "property": "Bader charges", "method": {"name": "r²SCAN+rVV10, with Bader's analysis of the density", "program": "our DFT code", "known_error": "In our tests on over 100 crystals, our DFT code's and VASP's mean charges of an element differed by 0.01 e in the median, and by about 0.3 e at most, in perchlorates, where our DFT code's match a calculation with all the electrons."}, "notes": ["Sites are numbered by element in the order of the structure's list, and are given only where an element's atoms differ by 0.05 e or more.", "A Bader charge is not an oxidation state: in a salt it's usually smaller, and in an alloy it also counts how the atoms share the space.", "Our own script averages the atoms' charges, and gives any maximum of the density on a bond between two like atoms of a non-metal or metalloid to those atoms.", "The values leave out spin–orbit coupling.", "The remaining notes are on the crystal's structure and ground state.", "Without spin–orbit coupling, a narrow gap in r²SCAN+rVV10 of a compound of Sb, Te, Hg or Tl can be too wide as well as too narrow."], "values": {"mean_charges_e": {"Rb": 0.79, "Ba": 1.38, "Sn": 0.51, "Te": -0.99}, "charges_of_unlike_sites_e": {"Te1": -0.9, "Te2": -1.08}, "mean_basin_volumes_Å3": {"Rb": 29.8, "Ba": 29.0, "Sn": 28.6, "Te": 51.7}}, "structure": {"cell": {"a": 19.092, "b": 4.497, "c": 9.388, "beta": 118.95}, "sites": [["Rb", "4i", 0.1145, 0, 0.542], ["Ba", "2a", 0, 0, 0], ["Sn", "4i", 0.295, 0, 0.9456], ["Te", "4i", 0.2016, 0, 0.2645], ["Te", "4i", 0.4512, 0, 0.2214]], "relaxed_in": "r²SCAN+rVV10", "starting_structure": "a calculated one from the Alexandria database"}, "ground_state": {"method": "r²SCAN+rVV10", "program": "our DFT code", "energy_above_hull_meV_per_atom": 14, "magnetic_order": "none"}, "run_times": {"this_property": ["Our DFT code, r²SCAN+rVV10 single point with Bader charges (9 atoms, 120 k-points): 6 s on 16 vCPUs (AMD EPYC)."]}}